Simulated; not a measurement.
{"formula": "Rb2Ag2PuTe4", "space_group": "C2/m", "property": "Bader charges", "method": {"name": "r²SCAN+rVV10, with Bader's analysis of the density", "program": "our DFT code", "known_error": "In our tests on over 100 crystals, our DFT code's and VASP's mean charges of an element differed by 0.01 e in the median, and by about 0.3 e at most, in perchlorates, where our DFT code's match a calculation with all the electrons."}, "notes": ["Sites are numbered by element in the order of the structure's list, and are given only where an element's atoms differ by 0.05 e or more.", "A Bader charge is not an oxidation state: in a salt it's usually smaller, and in an alloy it also counts how the atoms share the space.", "Our own script averages the atoms' charges, and gives any maximum of the density on a bond between two like atoms of a non-metal or metalloid to those atoms.", "The values leave out spin–orbit coupling.", "The remaining notes are on the crystal's structure and ground state.", "A partly filled 5f shell has several states in r²SCAN, and a calculation can end in one that is up to 0.1 eV per atom above the lowest, with another gap and another ranking of the magnetic orders.", "The ground state's band edges weren't searched for again with spin–orbit coupling, so its gap with that may be too wide. The ground state's two gaps alone don't show whether spin–orbit coupling has inverted the bands.", "r²SCAN+rVV10 can choose the wrong magnetic order, or give one to a crystal that really has none."], "caution": "The crystal's structure or ground state is in some doubt; see the notes after the results.", "values": {"mean_charges_e": {"Rb": 0.78, "Ag": 0.09, "Pu": 1.62, "Te": -0.84}, "charges_of_unlike_sites_e": {"Te1": -0.73, "Te2": -0.96}, "mean_basin_volumes_Å3": {"Rb": 28.8, "Ag": 22.1, "Pu": 22.1, "Te": 43.3}}, "structure": {"cell": {"a": 16.35, "b": 4.493, "c": 8.587, "beta": 109.59}, "sites": [["Rb", "4i", 0.133, 0, 0.5707], ["Ag", "4i", 0.3163, 0, 0.0151], ["Pu", "2a", 0, 0, 0], ["Te", "4i", 0.1956, 0, 0.1942], ["Te", "4i", 0.4868, 0, 0.2389]], "relaxed_in": "r²SCAN+rVV10", "starting_structure": "a calculated one from the Alexandria database"}, "ground_state": {"method": "r²SCAN+rVV10", "program": "our DFT code", "energy_above_hull_meV_per_atom": 0, "magnetic_order": "antiferromagnetic"}, "notes_on_the_results": {"notes": ["The remaining notes are on the crystal's structure and ground state.", "The ground state's moments on plutonium are the spins alone, without the orbital moments that spin–orbit coupling brings. The real moments on plutonium, and their order, may be quite different, or they may vanish.", "In r²SCAN+rVV10, a gap as narrow as this crystal's is often half the real one, or less."]}, "run_times": {"this_property": ["Our DFT code, r²SCAN+rVV10 single point with Bader charges (18 atoms, 80 k-points, spin-polarised): 6.9 min on 16 vCPUs (Intel Xeon)."]}}